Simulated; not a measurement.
{"formula": "YSc5In3", "space_group": "P6_3/mcm", "property": "magnetic moments under pressure", "method": {"name": "r²SCAN, from cells of slightly less and more volume with the shape and atoms relaxed, at 0 K", "program": "dft", "known_error": "In our tests of r²SCAN on three strongly magnetic metals, the net moment's fall with pressure was within 12% of the measured one in two of them, but three times too small in YFe₂, and in 29 crystals whose d ln m/d ln V was 1 or more, another meta-GGA found no magnetic order in half, and typically differed by a factor of two in the rest."}, "caution": "The crystal's structure or ground state is in some doubt; see the notes after the results.", "values": {"log_moment_slope_with_log_volume": 0.19, "hydrostatic_bulk_modulus_GPa": 66.3}, "structure": {"cell": {"a": 8.806, "c": 6.422}, "sites": [["Y", "2b", 0, 0, 0], ["Sc", "4d", "1/3", "2/3", 0], ["Sc", "6g", 0.3389, 0, 0.25], ["In", "6g", 0.6662, 0, 0.25]], "relaxed_in": "r²SCAN", "starting_structure": "a calculated one from the Alexandria database"}, "ground_state": {"method": "r²SCAN", "program": "dft", "energy_above_hull_meV_per_atom": 19, "magnetic_order": "ferromagnetic"}, "notes_on_the_results": {"notes": ["With 2% less and more volume (steps of 0.02 in ln V), and the shape and atoms relaxed, in the same magnetic order, the pressure changes by +1.38 and −1.27 GPa, which is a bulk modulus of 66.3 GPa. Each 1% of volume changes a by 0.29% and c by 0.41%.", "The integral of the spin density's size, which is 0.37 μB per atom, changes by −0.40% when squeezed and by +0.37% when stretched, so d ln m/d ln V is 0.19. The net moment changes by +0.003 and −0.004 μB per formula unit.", "The remaining notes are on the crystal's structure and ground state.", "DFT often gives a metal weak moments that the real one lacks, so this one's may not be real."]}, "run_times": {"this_property": ["r²SCAN relaxation in a fixed cell, 5 runs (18 atoms, 288 k-points, spin-polarised): from 32 s (1 step) to 1.9 min (4 steps) on 16 vCPUs, summing to 5.8 min."]}}